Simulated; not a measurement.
{"material": "amorphous SiO₂/largely crystalline HfO₂ with an oxide layer of 50% Ho and 50% W", "family": "dipole layers between amorphous silica and largely crystalline hafnia", "design": {"dopant": "W", "codopant": "Ho", "share": 50}, "added_cations_1e14_per_cm2": {"Ho": 3.63, "W": 3.63}, "method": "Learned potentials made this structure. NEP89 quenched the two films, and PET-MAD relaxed them, and then, with every mass set to 25 u, melted the middle of the stack at 5000 K, held it at 3200 K for 4.5 ps, cooled it to 1400 K in 9 ps and then to 100 K, and relaxed it. r²SCAN in our DFT code at 500 eV (PAW, Γ point, dipole correction) then relaxed it for up to 12 steps, towards 0.12 eV/Å. Atoms tagged 0 stayed where the potentials put them, and those tagged 2 moved as one body. The undoped stacks' and crystalline oxides' values were calculated beforehand in our DFT code, with the same PAW files. A threshold shift is the vacuum step of a blank, which is the same stack with a layer of HfO₂, less this stack's. The learned potential is poor for open 4f shells, so it melted Y in place of Ho, and only the DFT relaxation tells the two apart. There Ho is trivalent, with its 4f electrons held in the core, so their levels are left out of the gap.", "check_against_measurements": "This method missed its check: for six elements, differences between mean shifts were 0.32 V off, where 0.25 was allowed and predicting no change gives 0.44. That supports a large change's direction, and not its size. The other quantities are unchecked. No measured shift was compared for Ho. No measured shift was compared for W.", "limits": "There is no silicon channel, gate metal or fixed charge, and the layer was put at the interface by hand. The potentials have no explicit long-range electrostatics. PET-MAD's energies favour large dipoles more than r²SCAN's do, so it probably exaggerates differences between layers. The slab's free faces can set its gap. The melt's height is fixed by an assumed volume for each oxide, which the added thickness mostly repeats.", "note": "This is one small glass. Its step scatters from glass to glass by 0.6 to 1.2 V, depending on the layer, so only the mean of many is a prediction. A state's shares are as our DFT code divides it among the atoms, and another division would give other shares.", "caution": "Some of these results are doubtful; see the notes after them.", "zero_of_the_shifts": "The blank only adds HfO₂ to HfO₂, which should shift nothing, yet its vacuum step lies 0.26 ± 0.05 V from that of the stack with no layer, for an unknown cause. So the zero of these shifts is unsure by about that much, and those from the blank were mostly more negative than the measured ones. This layer's mean shift is negative from the blank and positive from the stack with no layer, so the calculation doesn't show which way it moves a threshold.", "threshold_shift_of_all_cells_V": {"mean": -0.226, "standard_error": 0.082, "cells": 126, "mean_from_the_stack_with_no_layer": 0.037}, "r2SCAN": {"vacuum_step_hafnia_less_silica_eV": -0.006, "slab_gap_eV": 3.248, "highest_filled_state_shares": {"Si": 0.0, "O": 0.96, "Hf": 0.04, "Ho": 0.0, "W": 0.0}, "lowest_empty_state_shares": {"Si": 0.0, "O": 0.4, "Hf": 0.09, "Ho": 0.0, "W": 0.5}, "threshold_shift_V": -0.845, "largest_force_left_eV_per_angstrom": 0.066, "dopants": {"Ho": {"effective_coordination_number": 5.24, "oxygen_bond_angstrom": 2.257, "share_of_its_oxygens_on_Si": 0.56, "share_of_its_oxygens_on_Hf": 0.28}, "W": {"effective_coordination_number": 4.05, "oxygen_bond_angstrom": 1.792, "share_of_its_oxygens_on_Si": 0.0, "share_of_its_oxygens_on_Hf": 0.71}}, "Si_O_Si_bridges": 44, "oxygens_on_one_Si": 8, "O_O_bonds": 0}, "structure_from_the_learned_potentials": {"cell_angstrom": [10.5, 10.5, 30.0], "elements": "Si O Si O O O O O O Si O O O O Si Si O Si O Si O O O O Si O Si Si O O Si O O Si Si Si O O O Si O Si O O O Si Si Si Si O O O O O O O O O O O Si Si O O Si O O Si O O O O O O O Hf Hf O O Hf O O O Hf O O Hf O Hf O O Hf O Hf O O Hf Hf O O Hf O O Hf O O O O Hf Hf Hf O O O O O Hf O Hf O O O O O O O O Hf Hf O O O Hf Hf Hf O O O O O O Hf Hf O Ho Ho O O O W O O O O O O W O O O Ho O O W O O Ho O O W", "tags": "00010100001101010001111001111001111101100101001000011001000111011110001111212111112121212121211111221211212122221112212222211211122122121222122211111111111111111111111111", "positions_angstrom": [[9.522, 5.212, 6.455], [1.116, 10.161, 7.665], [8.882, 2.516, 6.448], [1.372, 7.382, 9.71], [2.77, 6.05, 5.622], [8.69, 2.708, 12.617], [8.828, 3.955, 5.671], [6.67, 3.954, 9.021], [2.35, 8.626, 5.74], [1.227, 9.735, 6.076], [8.474, 8.015, 12.605], [9.317, 5.371, 12.522], [7.623, 1.512, 6.181], [4.194, 8.275, 10.128], [9.323, 7.994, 6.394], [3.421, 4.472, 9.151], [2.025, 3.406, 5.36], [4.542, 7.228, 8.905], [2.175, 1.933, 7.411], [4.464, 1.636, 11.896], [8.844, 1.022, 10.62], [1.05, 1.907, 9.711], [2.967, 2.277, 11.596], [5.944, 7.46, 8.087], [6.15, 8.318, 6.707], [4.525, 0.129, 11.319], [9.581, 6.935, 12.078], [10.385, 7.856, 9.444], [2.8, 0.071, 9.418], [8.635, 5.38, 7.822], [1.447, 2.0, 5.953], [7.817, 0.009, 12.753], [5.72, 2.338, 11.052], [7.284, 9.061, 12.022], [9.443, 3.938, 11.779], [1.686, 2.915, 10.839], [1.71, 0.561, 5.232], [4.216, 3.107, 9.247], [2.086, 8.127, 19.621], [3.375, 7.465, 6.191], [9.518, 6.581, 5.612], [8.952, 1.093, 12.251], [7.717, 8.217, 6.287], [4.278, 5.789, 9.632], [3.365, 7.484, 7.816], [2.111, 4.739, 6.336], [3.417, 9.687, 10.631], [8.258, 4.146, 8.798], [6.875, 0.624, 7.347], [3.033, 4.495, 7.632], [9.944, 7.774, 7.901], [10.284, 0.766, 13.11], [0.493, 3.417, 11.797], [5.924, 9.937, 6.799], [8.842, 2.826, 8.046], [7.411, 9.295, 10.428], [4.935, 7.755, 5.735], [0.576, 4.932, 6.834], [10.242, 9.147, 5.706], [10.01, 9.417, 9.832], [8.593, 10.183, 9.714], [5.741, 2.682, 9.448], [5.98, 1.523, 8.339], [9.444, 6.959, 10.45], [4.311, 0.633, 14.737], [8.926, 4.131, 10.267], [0.58, 0.922, 16.14], [1.67, 0.915, 8.563], [10.326, 1.927, 6.076], [8.086, 10.448, 8.192], [2.186, 4.369, 10.198], [2.398, 9.125, 11.753], [10.25, 7.833, 17.943], [3.813, 1.426, 16.146], [1.36, 4.664, 24.763], [9.63, 9.796, 16.909], [8.366, 6.109, 23.233], [4.316, 3.878, 19.626], [7.758, 6.167, 20.648], [8.763, 6.87, 18.953], [0.013, 0.086, 18.631], [1.456, 5.978, 21.092], [6.608, 2.273, 22.757], [9.874, 10.195, 20.433], [1.354, 2.22, 24.7], [5.867, 4.774, 17.721], [3.109, 3.516, 24.339], [8.541, 8.625, 20.18], [6.61, 3.523, 24.343], [9.887, 5.182, 19.427], [4.863, 9.914, 24.76], [3.319, 2.186, 20.128], [10.107, 7.516, 22.742], [1.793, 7.537, 17.758], [5.149, 9.662, 17.598], [1.698, 6.51, 15.824], [6.508, 7.967, 20.814], [2.208, 0.691, 17.32], [6.613, 10.243, 22.946], [8.366, 9.921, 24.757], [6.692, 1.627, 20.291], [3.113, 4.987, 22.948], [7.112, 3.488, 20.108], [2.982, 9.406, 20.72], [10.11, 10.242, 22.936], [2.657, 2.554, 18.133], [3.108, 2.266, 22.752], [1.947, 5.426, 18.402], [4.864, 0.858, 23.237], [10.113, 8.77, 24.326], [1.361, 0.854, 23.225], [10.102, 2.27, 22.746], [3.033, 10.248, 14.342], [2.731, 5.54, 13.311], [8.433, 0.852, 21.142], [8.362, 2.228, 24.709], [4.864, 6.105, 23.236], [3.966, 7.234, 17.59], [3.115, 8.768, 24.33], [6.624, 7.521, 22.751], [3.117, 7.514, 22.747], [3.115, 10.239, 22.939], [4.857, 4.666, 24.768], [1.507, 3.194, 20.445], [2.967, 0.309, 19.25], [1.363, 7.473, 24.695], [4.822, 1.216, 21.126], [4.491, 3.207, 17.445], [6.58, 0.689, 17.129], [8.373, 7.477, 24.708], [6.612, 4.994, 22.954], [8.356, 0.683, 15.941], [8.361, 0.862, 23.231], [1.362, 6.1, 23.229], [6.017, 5.059, 19.799], [4.856, 2.223, 24.713], [5.753, 0.001, 15.187], [4.868, 7.474, 24.706], [8.362, 4.671, 24.764], [10.112, 4.988, 22.943], [6.504, 7.204, 18.812], [6.618, 8.771, 24.336], [10.109, 3.517, 24.335], [1.364, 9.914, 24.75], [1.073, 9.53, 13.788], [2.385, 6.946, 11.496], [1.958, 9.256, 16.872], [6.066, 8.638, 12.894], [5.948, 7.524, 15.684], [1.088, 4.84, 19.838], [1.284, 0.069, 21.178], [4.96, 9.098, 20.614], [5.144, 6.348, 21.06], [0.529, 7.423, 12.625], [9.858, 9.01, 15.113], [7.65, 9.016, 17.041], [5.56, 7.96, 17.344], [4.671, 1.681, 13.49], [8.169, 5.818, 17.368], [8.966, 3.253, 16.911], [7.417, 9.05, 14.757], [0.907, 3.873, 14.882], [5.316, 1.732, 18.592], [7.526, 4.252, 16.602], [6.324, 2.682, 16.446], [3.599, 4.336, 15.853], [9.783, 2.243, 15.109], [7.631, 0.666, 18.772], [7.649, 4.591, 14.929], [2.234, 5.052, 14.957]]}, "structure_after_r2SCAN": {"cell_angstrom": [10.5, 10.5, 30.0], "elements": "Si O Si O O O O O O Si O O O O Si Si O Si O Si O O O O Si O Si Si O O Si O O Si Si Si O O O Si O Si O O O Si Si Si Si O O O O O O O O O O O Si Si O O Si O O Si O O O O O O O Hf Hf O O Hf O O O Hf O O Hf O Hf O O Hf O Hf O O Hf Hf O O Hf O O Hf O O O O Hf Hf Hf O O O O O Hf O Hf O O O O O O O O Hf Hf O O O Hf Hf Hf O O O O O O Hf Hf O Ho Ho O O O W O O O O O O W O O O Ho O O W O O Ho O O W", "tags": "00010100001101010001111001111001111101100101001000011001000111011110001111212111112121212121211111221211212122221112212222211211122122121222122211111111111111111111111111", "positions_angstrom": [[9.522, 5.212, 6.455], [1.116, 10.161, 7.665], [8.882, 2.516, 6.448], [1.36, 7.32, 9.691], [2.77, 6.05, 5.622], [8.66, 2.66, 12.586], [8.828, 3.955, 5.671], [6.67, 3.954, 9.021], [2.35, 8.626, 5.74], [1.227, 9.735, 6.076], [8.4, 7.956, 12.558], [9.318, 5.344, 12.522], [7.623, 1.512, 6.181], [4.198, 8.299, 10.099], [9.323, 7.994, 6.394], [3.403, 4.475, 9.155], [2.025, 3.406, 5.36], [4.542, 7.228, 8.905], [2.175, 1.933, 7.411], [4.444, 1.666, 11.854], [8.806, 1.002, 10.562], [1.007, 1.883, 9.693], [2.943, 2.278, 11.533], [5.944, 7.46, 8.087], [6.15, 8.318, 6.707], [4.532, 0.154, 11.291], [9.558, 6.915, 12.067], [10.382, 7.825, 9.447], [2.832, 0.097, 9.385], [8.635, 5.38, 7.822], [1.447, 2.0, 5.953], [7.742, -0.048, 12.641], [5.717, 2.358, 11.035], [7.231, 8.99, 11.914], [9.424, 3.911, 11.774], [1.651, 2.907, 10.803], [1.71, 0.561, 5.232], [4.216, 3.12, 9.231], [2.012, 8.129, 19.345], [3.375, 7.465, 6.191], [9.518, 6.581, 5.612], [8.889, 1.034, 12.185], [7.717, 8.217, 6.287], [4.257, 5.794, 9.629], [3.365, 7.484, 7.816], [2.111, 4.739, 6.336], [3.421, 9.71, 10.613], [8.258, 4.146, 8.798], [6.875, 0.624, 7.347], [3.033, 4.495, 7.632], [9.944, 7.774, 7.901], [10.215, 0.674, 13.028], [0.459, 3.368, 11.778], [5.924, 9.937, 6.799], [8.842, 2.826, 8.046], [7.415, 9.218, 10.331], [4.935, 7.755, 5.735], [0.576, 4.932, 6.834], [10.242, 9.147, 5.706], [10.02, 9.39, 9.834], [8.6, 10.142, 9.687], [5.735, 2.69, 9.438], [5.98, 1.523, 8.339], [9.436, 6.924, 10.436], [4.218, 0.649, 14.614], [8.918, 4.122, 10.265], [0.489, 0.781, 15.889], [1.67, 0.915, 8.563], [10.326, 1.927, 6.076], [8.086, 10.448, 8.192], [2.133, 4.347, 10.145], [2.365, 9.154, 11.684], [10.156, 7.853, 17.744], [3.723, 1.388, 16.03], [1.28, 4.702, 24.473], [9.391, 9.846, 16.796], [8.285, 6.147, 22.943], [4.222, 3.864, 19.414], [7.696, 6.197, 20.405], [8.674, 6.83, 18.688], [0.056, 0.106, 18.397], [1.332, 6.029, 20.801], [6.528, 2.312, 22.467], [9.815, 10.186, 20.213], [1.273, 2.259, 24.41], [5.676, 4.803, 17.456], [3.028, 3.555, 24.049], [8.463, 8.654, 19.883], [6.53, 3.562, 24.054], [9.794, 5.138, 19.125], [4.783, 9.953, 24.47], [3.233, 2.185, 19.964], [10.027, 7.554, 22.452], [1.691, 7.531, 17.497], [5.013, 9.682, 17.397], [1.551, 6.483, 15.57], [6.45, 8.002, 20.538], [2.019, 0.608, 17.265], [6.533, 10.282, 22.656], [8.286, 9.959, 24.467], [6.653, 1.668, 19.99], [3.033, 5.026, 22.658], [7.044, 3.525, 19.778], [2.913, 9.325, 20.528], [10.029, 10.281, 22.646], [2.533, 2.507, 17.958], [3.028, 2.304, 22.462], [1.875, 5.427, 18.149], [4.783, 0.896, 22.947], [10.033, 8.808, 24.036], [1.28, 0.893, 22.935], [10.022, 2.308, 22.456], [2.979, 10.269, 14.146], [2.619, 5.454, 13.094], [8.373, 0.863, 20.847], [8.281, 2.266, 24.419], [4.783, 6.144, 22.946], [3.846, 7.236, 17.364], [3.034, 8.807, 24.04], [6.543, 7.56, 22.461], [3.036, 7.553, 22.457], [3.035, 10.278, 22.649], [4.777, 4.705, 24.478], [1.42, 3.223, 20.246], [2.923, 0.294, 19.1], [1.282, 7.511, 24.405], [4.8, 1.259, 20.861], [4.333, 3.186, 17.228], [6.425, 0.737, 16.877], [8.292, 7.516, 24.418], [6.532, 5.032, 22.664], [8.236, 0.71, 15.716], [8.281, 0.9, 22.941], [1.282, 6.139, 22.939], [5.898, 5.079, 19.522], [4.776, 2.262, 24.423], [5.669, -0.011, 14.991], [4.788, 7.512, 24.416], [8.282, 4.71, 24.474], [10.032, 5.026, 22.653], [6.397, 7.194, 18.575], [6.538, 8.809, 24.046], [10.028, 3.556, 24.045], [1.284, 9.953, 24.46], [0.988, 9.529, 13.939], [2.368, 7.027, 11.488], [1.957, 9.214, 16.552], [5.974, 8.577, 12.722], [5.794, 7.576, 15.461], [0.997, 4.842, 19.58], [1.212, 0.021, 20.924], [4.892, 9.123, 20.349], [5.058, 6.374, 20.788], [0.492, 7.448, 12.603], [9.654, 8.973, 15.054], [7.462, 9.025, 16.856], [5.433, 7.985, 17.132], [4.604, 1.765, 13.443], [8.002, 5.837, 17.106], [8.753, 3.436, 16.264], [7.304, 9.014, 14.609], [0.806, 3.799, 14.683], [5.268, 1.745, 18.346], [7.236, 4.383, 16.221], [6.158, 2.732, 16.16], [3.469, 4.308, 15.637], [9.751, 2.144, 14.883], [7.632, 0.708, 18.438], [7.033, 4.948, 14.628], [2.104, 5.005, 14.74]]}, "notes_on_the_results": {"known_limit": "Where our DFT code holds a lanthanide's 4f shell in the core, it uses pslibrary's PAW files with an added f projector. That projector was set by agreement with VASP, so a repeat in VASP isn't wholly independent. "}, "run_times": ["melt and quench of 2 cells with the learned potential PET-MAD, 64 runs (170 atoms): 2,266 to 6,085 s each on 4 vCPUs (AMD EPYC, Intel Xeon).", "r²SCAN relaxation in our DFT code, 127 runs (170 atoms): 151 to 2,371 s each on 16 vCPUs (AMD EPYC, Intel Xeon).", "HSE06 single point in our DFT code, 4 runs (170 atoms): 523 to 592 s each on 16 vCPUs (AMD EPYC)."]}